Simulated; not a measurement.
{"formula": "CdAl2S4", "space_group": "Fd-3m", "property": "relaxed structure and formation energy", "method": {"name": "r²SCAN", "program": "dft", "known_error": "On compounds other than oxides and halides in our tests, it missed measured formation enthalpies by 0.06 eV per atom and volumes by 1.6% on average. Its competing phases and elements may have used any of our builds. Put on one zero, their energies agreed within 0.13 meV per atom in nine of ten, but about one magnetic run in fifty ended in another state."}, "notes": ["A learned potential took the relaxation's first steps, and DFT finished it. No distortion of lower symmetry was looked for, except any that an order of spins or orbitals brings, so the crystal may be unstable against one.", "The hull is built from a list of measured and predicted phases of these elements, in the same method. Most of those were relaxed by a learned potential and then loosely by DFT, which in a few left the potential's cell as it was.", "The formation energy is relative to hcp Cd, fcc Al and orthorhombic S₈.", "A real form can lie above another if it is made at high pressure or temperature. DFT can also misrank two forms, as r²SCAN puts rutile above anatase, and hcp Co above bcc.", "The gap in r²SCAN is typically 20 to 30% too narrow, by our tests."], "structure": {"origin_choice": 2, "cell": {"a": 10.3}, "sites": [["Cd", "8a", 0.125, 0.125, 0.125], ["Al", "16d", 0.5, 0.5, 0.5], ["S", "32e", 0.2643, 0.2643, 0.2643]], "relaxed_in": "r²SCAN", "before_relaxation": {"source": "a calculated one from the Materials Project", "space_group": "Fd-3m", "origin_choice": 2, "cell": {"a": 10.278}, "sites": [["Cd", "8a", 0.125, 0.125, 0.125], ["Al", "16d", 0.5, 0.5, 0.5], ["S", "32e", 0.2645, 0.2645, 0.2645]]}}, "values": {"formation_energy_eV_per_atom": -1.138, "energy_above_hull_meV_per_atom": 23, "cohesive_energy_eV_per_atom": 4.01, "band_gap_eV": 3.02, "gap_is_direct": true, "least_direct_gap_eV": 3.02, "density_g_per_cm3": 3.58, "volume_Å3_per_atom": 19.51, "magnetic_order": "none", "dimensions_of_bonding": 3, "is_polar": false, "nearest_neighbours_Å": {"Al–S": 2.44, "Cd–S": 2.49}, "neighbours": {"Cd": "4 S at 2.49 Å [CdS₄ tetrahedron]", "Al": "6 S at 2.44 Å [AlS₆ octahedron, angles 83 to 97°]", "S": "3 Al at 2.44 Å and 1 Cd at 2.49 Å"}, "shortest_distances_of_other_pairs_Å": {"Al–Al": 3.64}, "lowest_mixture_of_other_formulas": [{"formula": "Al2S3", "space_group": "I4_1/amd", "share_of_atoms": 0.714, "formation_energy_eV_per_atom": -1.244, "structure_is_from": "the Materials Project"}, {"formula": "CdS", "space_group": "P6_3mc", "share_of_atoms": 0.286, "formation_energy_eV_per_atom": -0.81, "structure_is_from": "the Materials Project"}], "energy_above_that_mixture_meV_per_atom": -19}, "measured": ["Measured on Al2CdS4 (I-4): band gap 3.82 eV (single crystal, 295 K, transmittance and reflectance).", "Measured on Al2CdS4 (I-4): band gap 3.94 eV (single crystal, 85 K, transmittance and reflectance).", "Measured on CdAl2S4 (tetragonal, I-4): band gap 4.2 eV (approximate).", "Measured: density 3.65 g/cm³ (spinel, high-pressure phase, made at 4.5 GPa and 400 C, X-ray density).", "Measured on CdAl2S4 (I-4): optical gap 3.94 eV (assuming a direct transition, at 85 K, from optical transmittance and reflectance, on a single crystal).", "Measured on Al2CdS4 (I-4): volume 22.82 Å³/atom (diffraction)."], "notes_on_the_results": {"notes": ["Through its 4 S, Cd shares corners with 12 Al. Through its 6 S, Al shares edges with 6 Al, and corners with 6 Cd.", "The crystal lies 23 meV per atom above another structure of this formula, a measured one (COD 1537364) in space group I-4. That structure has a formation energy of −1.161 eV per atom and 22.7 Å³ per atom, and is listed with 7 atoms in its primitive cell. On its own mesh of k-points, that structure's gap is 3.4 eV in r²SCAN.", "The relaxed crystal is itself among the listed phases, one from the Materials Project, and the Materials Project or the COD lists a sample in its space group.", "No moments survive from a start with parallel spins.", "The band gap is direct, at Γ. The valence bands are as high at a point near k = (0.33, 0.33, 0), to within 0.01 eV. Here k is in the reciprocal axes of the conventional cell."]}, "run_times": {"relaxation_and_ground_state": ["r²SCAN single point, 2 runs (14 atoms): 6 s (4×4×4 k-mesh, spin-polarised) and 8 s (5×5×5 k-mesh) on 4 vCPUs.", "r²SCAN relaxation (14 atoms, 4×4×4 k-mesh, 4 steps): 5 s on 4 vCPUs (AMD EPYC 9R45).", "r²SCAN single point with band energies, 2 runs (14 atoms, 4×4×4 k-mesh): 5 s (bands at 20 k-points) and 5 s (bands at 9 k-points) on 4 vCPUs (AMD EPYC 9R45).", "Together these used 1.9 vCPU-minutes."]}}